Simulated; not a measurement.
{"formula": "YB2", "space_group": "P6/mmm", "property": "dilute substitutional solute", "of": {"solute": "Al"}, "method": {"name": "r²SCAN supercell, relaxed in a fixed cell and corrected for its strain", "program": "our DFT code", "known_error": "In pure non-magnetic metals, plain r²SCAN missed 22 measured heats of solution by 0.13 eV on average and up to 0.5, 32 changes of volume by 0.6 Å³ and up to 3.8, with transition metals' the worst, and 18 bindings with a vacancy by 0.07 eV and up to 0.2, and all three heats at saturation were 0.3 to 0.7 eV too high; no compound was checked."}, "notes": ["One atom of Al took the place of one of B or Y in a supercell of 54 atoms that repeats every 9.6 Å, and the atoms were relaxed in the fixed cell. Each of two unlike sites was calculated.", "Only the kinds of vacancy beside the solute were calculated, and the host's commonest may be another."], "caution": "Some of these results are doubtful; see the notes after them.", "structure": {"cell": {"a": 3.299, "c": 3.866}, "sites": [["Y", "1a", 0, 0, 0], ["B", "2d", "1/3", "2/3", 0.5]], "relaxed_in": "r²SCAN", "starting_structure": "a measured one from the Crystallography Open Database"}, "values": {"replaces": "B", "heat_of_solution_from_its_element_eV": 0.81, "chemical_potential_of_the_replaced_atom_for_that_heat_from_its_element_eV": -0.94, "heat_of_solution_at_saturation_eV": 1.73, "change_of_volume_Å3_per_solute_atom": 13.3, "strongest_binding_with_a_neighbouring_vacancy_eV": 0.28, "that_vacancy_is_of": "B"}, "ground_state": {"method": "r²SCAN", "program": "our DFT code", "energy_above_hull_meV_per_atom": 0, "magnetic_order": "none"}, "repeats": [{"of": "a solute", "report": ["Al as a solute, by VASP in r²SCAN, with the atoms where our DFT code left them, and our DFT code's values in brackets: its heat of solution is 0.81 eV (0.81), its heat at saturation is 1.73 eV (1.73), it changes the volume by 13.3 Å³ (13.3) and its binding energy with the vacancy is 0.27 eV (0.28).", "Only the sites that gave those values were repeated. The repeat keeps the first calculation's atoms and supercell, so it doesn't show whether a lower form was missed, or test the supercell's size. It takes the first calculation's corrections for finer k-points and for the cell's swelling, its bulk modulus, and its chemical potentials as counted from the elements."], "run_times": {"this_calculation": ["Our DFT code, r²SCAN single point (3 atoms, 486 k-points): 4 s on 4 vCPUs (AMD EPYC)."]}}], "notes_on_the_results": {"notes": ["Its heat of solution on B is 0.81 eV, counted from fcc Al (space group Fm-3m). That is for the growth of the host that favours the solute most, with a chemical potential, counted from the element at 0 K, of −0.94 eV for B, in equilibrium with elemental Y. The heat would be 2.20 eV on Y, in the growth that favours each. So those differences needn't be site preferences. The Al prefers the site of B to that of Y by 1.47 eV where the host is grown poorest in B, and the site of B to that of Y by 1.35 eV where it is poorest in Y. At saturation the heat on B is 1.73 eV, with chemical potentials, counted from the elements at 0 K, of −0.88 eV for Al and −0.90 eV for B, in equilibrium with solid Y₂B₅ (structure by analogy) and solid Y₃Al₂ (structure by analogy). That heat depends on how stable solid Y₂B₅ and solid Y₃Al₂ really are, for which only a predicted structure was used. The higher the heat at saturation, the less dissolves.", "With the Al on B, relaxing moves the nearest atoms: 3 B by 0.20 Å outwards. The Al stays on the site, and as nearest neighbours has 3 B at 2.10 Å. By the cell's stress and the host's bulk modulus, each atom of Al would swell the crystal by 13.3 Å³, or 110% of a mean atom's volume. For the fixed cell's strain, 0.09 eV has been taken off its energy there. For a large misfit, larger cells changed the heats by up to 0.2 eV in our three tests, and may change them by more. This state has no moments, and no run started with one on the solute.", "On Y the Al would change the volume by −9.1 Å³, and has 12 B at 2.43 to 3.03 Å.", "Its binding energy with a vacancy of B at 1.90 Å is 0.28 eV, so they attract. There the Al, which is on B, moves 0.20 Å towards the empty site. That is counted from the solute and the vacancy in cells of their own, with every cell corrected for its strain.", "No site between the atoms was calculated. Each cell was relaxed again after the Al, or a lone vacancy's neighbour, had been pushed 0.3 Å off its place, so that no symmetry could hold it. That lowered the cell's energy by 0.03 eV for the lone Al on Y, and the results above are for that form. A lower form may still have been missed. Zero-point motion and the entropy of vibrations are left out."]}, "run_times": {"this_property": ["Our DFT code, r²SCAN single point, 3 runs (3 atoms, 3,888 k-points): 7 to 8 s each on 4 vCPUs (AMD EPYC), summing to 23 s.", "Our DFT code, r²SCAN single point, 5 runs (6×6×6 k-mesh): from 22 s (54 atoms) to 95 s (53 atoms) on 16 vCPUs (AMD EPYC), summing to 4.8 min.", "Our DFT code, r²SCAN relaxation in a fixed cell, 13 runs (3×3×3 k-mesh): from 13 s (54 atoms, 5 steps) to 36 s (53 atoms, 6 steps) on 16 vCPUs (AMD EPYC), summing to 4.9 min.", "Its runs, timed or not, include those on the perfect crystal, but not any shared ones behind its elements' energies and its competing phases."]}}